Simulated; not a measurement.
{"formula": "SrAsSe2F", "space_group": "P4/nmm", "property": "electronic permittivity and Born charges", "method": {"name": "HSE06 perturbation theory, with the ions held, on the structure from r²SCAN+rVV10", "program": "dft", "known_error": "In our tests of HSE06 on 19 crystals without moments, the electronic permittivity was typically 2% from the measured one, and at worst 35% too low."}, "caution": "Some of these results are doubtful; see the notes after them.", "structure": {"origin_choice": 2, "cell": {"a": 3.935, "c": 14.116}, "sites": [["Sr", "2c", 0.25, 0.25, 0.1041], ["As", "2c", 0.25, 0.25, 0.6311], ["Se", "2c", 0.25, 0.25, 0.3962], ["Se", "2c", 0.25, 0.25, 0.7973], ["F", "2a", 0.75, 0.25, 0]], "relaxed_in": "r²SCAN+rVV10", "starting_structure": "a calculated one from the Alexandria database"}, "values": {"electronic_permittivity": null, "refractive_index": null, "principal_refractive_indices": null, "birefringence": null, "reflectance_below_the_gap": null, "electronic_polarisability_Å3_per_formula_unit": null, "electronic_permittivity_tensor": null, "born_charges_e": null}, "ground_state": {"method": "r²SCAN+rVV10", "program": "dft", "energy_above_hull_meV_per_atom": 58, "magnetic_order": "none"}, "notes_on_the_results": {"notes": ["The numbers that follow are only as calculated, and are too unsure to count as results. The response to a field didn't converge with the k-points of our usual mesh, and no finer one was run. The DFT code puts the error of ε∞ at 47.", "Electronic permittivity ε∞, with the ions held: 55.12 in the plane of a and b and 5.49 along c, with a mean of 38.58. Well below the gap and above the vibrations, the mean gives a refractive index of 6.211, and the birefringence is 5.081, with the lower index for a field along c.", "Born charges in e, as means over directions: Sr +2.93 (principal values +2.29, +2.29 and +4.20), As +11.66 (principal values +2.22, +16.39 and +16.39), Se1 −11.13 (principal values −16.31, −16.31 and −0.78), Se2 −1.56 (principal values −2.48, −1.10 and −1.10), F −1.90 (principal values −3.16, −1.27 and −1.27).", "Where the gap without exact exchange is narrow or closed, as it is here, HSE06's electronic permittivity can be far off.", "The structure's stability wasn't tested in HSE06. In r²SCAN+rVV10 a vibration at Γ is imaginary, at 214i cm⁻¹.", "The remaining notes are on the crystal's structure and ground state.", "In r²SCAN+rVV10, a gap as narrow as this crystal's is often half the real one, or less."]}, "run_times": {"this_property": ["HSE06 single point (10 atoms, 32 k-points): 7 s on 16 vCPUs (AMD EPYC).", "HSE06 DFPT permittivity and Born charges with their ground state (10 atoms, 32 k-points, 400-point k-mesh for the field's response in a reduced basis, 32-point k-mesh for the exact exchange in that response): 31 min on 32 vCPUs (Intel Xeon).", "Together these used 16 vCPU-hours."]}}